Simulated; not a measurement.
{"material": "amorphous Dy₀.₈Al₀.₂O₁.₅ on monolayer MoS₂", "family": "amorphous insulators on monolayer channels", "design": {"channel": "MoS2", "host": "Dy", "guest": "Al", "share": 0.2, "nitrogen": 0}, "what": "one cell of amorphous Dy₀.₈Al₀.₂O₁.₅", "formula": "Al8Dy32O60", "method": "Quenched from the melt with the learned potential PET-MAD, which also gave the vibrations, and relaxed with its cell in r²SCAN (our DFT code). The gap with vibrations is from one snapshot, so its difference from the gap at rest is noisy. A gap is at Γ. It passes over one filled level for every 20 anions, and up to as many empty ones that are spread over fewer than ten atoms. The optical permittivity is from r²SCAN in VASP.", "check_against_measurements": {"summary": "This method failed its check, against 20 barriers for holes by photoemission on MoS₂ and WS₂ of one or more layers. A change of insulator was 1.31 eV off (root mean square), where 0.5 was allowed and predicting no change gives 1.28. The values were 1.0 eV off, and the worst, one each of TiO₂ and ZnO, 2.5 eV. Three changes of channel on silica were 0.95 eV off, against 0.57. Six conduction edges by internal photoemission were from 0.4 eV too low to 1.4 eV too high. These figures are from before hydrogen was tethered to the anions in the melt. The channel's gap, which the barrier for electrons subtracts, is unchecked, as are the density, the permittivity and the bonds.", "properties": {}}, "known_limit": "Where our DFT code holds a lanthanide's 4f shell in the core, it uses pslibrary's PAW files with an added f projector. That projector was set by agreement with VASP, so a repeat in VASP isn't wholly independent.", "caveats": ["The learned potential treated Dy as Y. DFT has Dy with its 4f shell in the core, so the edges leave out any 4f levels.", "By our own rule, a cell is partly crystallised if its cations' strongest Bragg peak is over half a perfect crystal's. Glassy ones have 0.15 to 0.4 of it, and some lie between.", "The hybrid's gaps of these glasses can miss those of real films by about 2 eV either way. Silica's is 9.9 eV against a measured 8.9 (Afanas'ev and Stesmans, 2000)."], "quench_ps": 14.1, "partly_crystallised": false, "density_g_cm3": 7.24, "optical_permittivity_zz": 3.528, "gap_ev": {"r2scan": 3.951, "hse06": 4.94, "dielectric_dependent_pbe0": 5.971, "dielectric_dependent_pbe0_with_vibrations": 5.582}, "cations": {"Al": {"anions_around": 4.125, "median_bond_angstrom": 1.769}, "Dy": {"anions_around": 6.156, "median_bond_angstrom": 2.282}}, "largest_force_left_ev_angstrom": 0.026, "structure_from_learned_potential": {"lattice_angstrom": [[11.391, 0.0, 0.0], [0.0, 11.391, 0.0], [0.0, 0.0, 11.391]], "sites_fractional": [["Al", 0.7805, 0.3793, 0.1796], ["Dy", 0.4798, 0.8523, 0.3832], ["Al", 0.3254, 0.1277, 0.5814], ["Dy", 0.6639, 0.806, 0.8264], ["Dy", 0.4451, 0.0409, 0.0193], ["O", 0.4081, 0.8495, 0.0004], ["O", 0.5951, 0.8936, 0.2332], ["Dy", 0.5156, 0.3379, 0.9883], ["O", 0.3991, 0.2511, 0.6468], ["O", 0.391, 0.6796, 0.273], ["O", 0.1401, 0.3912, 0.9462], ["O", 0.0821, 0.0497, 0.3573], ["O", 0.8696, 0.4201, 0.0609], ["Dy", 0.5213, 0.1299, 0.7576], ["O", 0.0783, 0.9286, 0.8999], ["O", 0.2797, 0.7009, 0.812], ["O", 0.1113, 0.1615, 0.8565], ["O", 0.6017, 0.9596, 0.4899], ["Dy", 0.7505, 0.5802, 0.023], ["O", 0.4916, 0.548, 0.6241], ["Dy", 0.7543, 0.0321, 0.9631], ["O", 0.0994, 0.6667, 0.9641], ["Al", 0.0547, 0.6585, 0.1104], ["O", 0.564, 0.6194, 0.9573], ["Dy", 0.3288, 0.8389, 0.6743], ["O", 0.6813, 0.6608, 0.1871], ["Dy", 0.042, 0.0436, 0.7002], ["Dy", 0.6439, 0.0965, 0.2314], ["O", 0.1527, 0.4082, 0.6874], ["O", 0.2191, 0.2429, 0.2477], ["O", 0.9359, 0.9421, 0.5762], ["O", 0.8272, 0.9107, 0.8257], ["O", 0.2386, 0.0156, 0.0515], ["Dy", 0.2573, 0.2839, 0.7989], ["O", 0.1594, 0.7677, 0.1587], ["Dy", 0.5318, 0.7515, 0.1016], ["Dy", 0.7802, 0.8708, 0.5071], ["Dy", 0.2488, 0.0512, 0.2474], ["O", 0.8939, 0.8136, 0.3668], ["O", 0.8116, 0.0077, 0.1531], ["Dy", 0.7762, 0.2791, 0.735], ["O", 0.7925, 0.6493, 0.8501], ["O", 0.9901, 0.3033, 0.3468], ["O", 0.9459, 0.2414, 0.6039], ["O", 0.7859, 0.0907, 0.411], ["Dy", 0.2252, 0.8193, 0.9776], ["Dy", 0.8403, 0.5768, 0.6737], ["Dy", 0.7921, 0.8206, 0.1964], ["O", 0.3975, 0.0162, 0.6571], ["O", 0.6939, 0.8266, 0.0176], ["Dy", 0.0701, 0.8771, 0.4537], ["O", 0.6097, 0.152, 0.0494], ["O", 0.2115, 0.4269, 0.4162], ["Dy", 0.0459, 0.5111, 0.3731], ["O", 0.3204, 0.1438, 0.4296], ["O", 0.6434, 0.4285, 0.1255], ["O", 0.5852, 0.992, 0.8682], ["O", 0.7832, 0.2388, 0.233], ["O", 0.715, 0.724, 0.6284], ["Dy", 0.4443, 0.5933, 0.8152], ["Dy", 0.8259, 0.3077, 0.4421], ["Dy", 0.3419, 0.5684, 0.4494], ["O", 0.2841, 0.8855, 0.3386], ["O", 0.0934, 0.5319, 0.186], ["O", 0.1655, 0.6767, 0.3955], ["O", 0.9097, 0.7061, 0.0863], ["Al", 0.6506, 0.1047, 0.4862], ["Dy", 0.9717, 0.2971, 0.9517], ["Dy", 0.1423, 0.2385, 0.4393], ["Dy", 0.4132, 0.2739, 0.3066], ["O", 0.5084, 0.7599, 0.724], ["O", 0.7294, 0.4141, 0.5871], ["O", 0.005, 0.6589, 0.7329], ["O", 0.6017, 0.3187, 0.8058], ["O", 0.4377, 0.0975, 0.2103], ["O", 0.1621, 0.9096, 0.6197], ["O", 0.4002, 0.1854, 0.9036], ["O", 0.9207, 0.4104, 0.7783], ["O", 0.0251, 0.1452, 0.0778], ["Dy", 0.946, 0.7717, 0.8764], ["Al", 0.5562, 0.6917, 0.5871], ["Al", 0.008, 0.3768, 0.6503], ["Dy", 0.6235, 0.5428, 0.3172], ["O", 0.479, 0.438, 0.4051], ["O", 0.846, 0.1742, 0.8738], ["O", 0.6585, 0.1728, 0.6221], ["O", 0.3981, 0.7422, 0.5275], ["O", 0.3955, 0.371, 0.1383], ["O", 0.9579, 0.4755, 0.5403], ["Dy", 0.9359, 0.1228, 0.2493], ["Al", 0.2486, 0.7462, 0.2824], ["O", 0.3645, 0.4345, 0.8694], ["Al", 0.1108, 0.0643, 0.976], ["Dy", 0.5436, 0.3664, 0.5846], ["Dy", 0.211, 0.3884, 0.1246], ["Dy", 0.1429, 0.5545, 0.8168], ["O", 0.581, 0.2124, 0.3986], ["O", 0.5993, 0.6973, 0.4334], ["O", 0.1803, 0.1602, 0.6223], ["O", 0.7956, 0.4594, 0.3172]]}, "structure_after_r2scan": {"lattice_angstrom": [[11.474, -0.084, -0.072], [-0.084, 11.116, -0.084], [-0.072, -0.084, 11.468]], "sites_fractional": [["Al", 0.7899, 0.3785, 0.1863], ["Dy", 0.4774, 0.853, 0.3777], ["Al", 0.3277, 0.1267, 0.5828], ["Dy", 0.6712, 0.8164, 0.8211], ["Dy", 0.4479, 0.0446, 0.0236], ["O", 0.411, 0.8474, 0.016], ["O", 0.6008, 0.8877, 0.2321], ["Dy", 0.5266, 0.3509, 0.0048], ["O", 0.3994, 0.2553, 0.6493], ["O", 0.3817, 0.6765, 0.2712], ["O", 0.1431, 0.3914, 0.9483], ["O", 0.0839, 0.0448, 0.3521], ["O", 0.8634, 0.4182, 0.0594], ["Dy", 0.5184, 0.1417, 0.7678], ["O", 0.085, 0.9265, 0.8931], ["O", 0.2883, 0.7082, 0.8156], ["O", 0.1033, 0.1639, 0.8512], ["O", 0.59, 0.9585, 0.4945], ["Dy", 0.7457, 0.5809, 0.0192], ["O", 0.4954, 0.5486, 0.618], ["Dy", 0.7557, 0.0467, 0.9676], ["O", 0.1021, 0.6639, 0.9642], ["Al", 0.0542, 0.6585, 0.1079], ["O", 0.5499, 0.5698, 0.9761], ["Dy", 0.3298, 0.8376, 0.6731], ["O", 0.6829, 0.652, 0.1921], ["Dy", 0.0463, 0.0363, 0.6957], ["Dy", 0.6477, 0.0944, 0.2381], ["O", 0.1451, 0.402, 0.6847], ["O", 0.2217, 0.2373, 0.2492], ["O", 0.9363, 0.9343, 0.573], ["O", 0.8335, 0.9187, 0.8403], ["O", 0.24, 0.0219, 0.0457], ["Dy", 0.2542, 0.2819, 0.7932], ["O", 0.1572, 0.7743, 0.1574], ["Dy", 0.5257, 0.731, 0.1069], ["Dy", 0.778, 0.8776, 0.495], ["Dy", 0.2488, 0.0438, 0.243], ["O", 0.8906, 0.8111, 0.3596], ["O", 0.8103, 0.0082, 0.152], ["Dy", 0.7663, 0.2912, 0.7357], ["O", 0.7867, 0.6479, 0.8446], ["O", 0.9968, 0.298, 0.3476], ["O", 0.9381, 0.2365, 0.6053], ["O", 0.7758, 0.0829, 0.4206], ["Dy", 0.2295, 0.8193, 0.976], ["Dy", 0.8428, 0.5855, 0.6686], ["Dy", 0.7902, 0.8166, 0.1925], ["O", 0.3944, 0.0202, 0.6705], ["O", 0.6824, 0.7932, 0.0122], ["Dy", 0.0697, 0.8713, 0.4493], ["O", 0.6106, 0.1599, 0.061], ["O", 0.2123, 0.4288, 0.4122], ["Dy", 0.0409, 0.5086, 0.371], ["O", 0.3262, 0.1452, 0.4316], ["O", 0.6455, 0.4173, 0.153], ["O", 0.5891, 0.9985, 0.8758], ["O", 0.7919, 0.2363, 0.2442], ["O", 0.7159, 0.734, 0.625], ["Dy", 0.4539, 0.5893, 0.8101], ["Dy", 0.8328, 0.301, 0.4452], ["Dy", 0.3478, 0.5693, 0.4416], ["O", 0.2845, 0.8849, 0.3426], ["O", 0.0903, 0.5308, 0.1849], ["O", 0.1575, 0.68, 0.3929], ["O", 0.9101, 0.7059, 0.0797], ["Al", 0.6418, 0.1052, 0.4924], ["Dy", 0.971, 0.3056, 0.9436], ["Dy", 0.1502, 0.2386, 0.4398], ["Dy", 0.4147, 0.2732, 0.3014], ["O", 0.5119, 0.7624, 0.7244], ["O", 0.7269, 0.4174, 0.5776], ["O", 0.0059, 0.6628, 0.7338], ["O", 0.5993, 0.3339, 0.8146], ["O", 0.4397, 0.0902, 0.2148], ["O", 0.1644, 0.9056, 0.6129], ["O", 0.4019, 0.1963, 0.9108], ["O", 0.9181, 0.4151, 0.7763], ["O", 0.0247, 0.1486, 0.0702], ["Dy", 0.9491, 0.7692, 0.8799], ["Al", 0.5573, 0.6977, 0.5848], ["Al", 0.0018, 0.3755, 0.65], ["Dy", 0.6437, 0.5364, 0.3297], ["O", 0.4821, 0.4395, 0.3982], ["O", 0.8325, 0.1886, 0.8754], ["O", 0.6486, 0.1768, 0.6271], ["O", 0.4013, 0.7454, 0.5256], ["O", 0.3899, 0.3732, 0.1348], ["O", 0.9555, 0.4729, 0.5386], ["Dy", 0.9464, 0.124, 0.2409], ["Al", 0.2426, 0.7453, 0.2815], ["O", 0.3309, 0.4568, 0.8351], ["Al", 0.1119, 0.0669, 0.9697], ["Dy", 0.542, 0.3639, 0.5709], ["Dy", 0.206, 0.3839, 0.1269], ["Dy", 0.1561, 0.5523, 0.8161], ["O", 0.5823, 0.2172, 0.4022], ["O", 0.5977, 0.6992, 0.4314], ["O", 0.1829, 0.1571, 0.6201], ["O", 0.8207, 0.4638, 0.3198]]}, "run_times": ["r²SCAN and HSE06 on the channel in our DFT code, 2 runs (3 to 12 atoms): 8 to 30 s each on 16 vCPUs (AMD EPYC, Intel Xeon).", "melt, quench and vibrations of the glass with PET-MAD, 6 runs (100 atoms): 2,158 to 2,478 s each on 4 vCPUs (AMD EPYC).", "r²SCAN relaxation of the glass in our DFT code, 6 runs (100 atoms): 211 to 619 s each on 16 vCPUs (AMD EPYC).", "levels of the glass in our DFT code, once with HSE06 and twice with dielectric-dependent PBE0, 6 runs (100 atoms): 226 to 355 s each on 16 vCPUs (AMD EPYC, Intel Xeon).", "melt and quench of the film with PET-MAD, 16 runs (122 atoms): 1,691 to 2,180 s each on 4 vCPUs (AMD EPYC).", "relaxation of the sheet on the film with PET-MAD and D3, 16 runs (158 atoms): 403 to 738 s each on 4 vCPUs (AMD EPYC).", "r²SCAN+rVV10 relaxation of the stack in our DFT code, 15 runs (158 atoms): 76 to 154 s each on 16 vCPUs (AMD EPYC, Intel Xeon).", "r²SCAN+rVV10 relaxation of the stack in our DFT code, with no result as it stopped with an error, 2 runs: 87 to 173 s each on 16 vCPUs (AMD EPYC)."]}